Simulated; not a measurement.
{"formula": "Cs6NbF12", "space_group": "R-3", "property": "relaxed structure and formation energy", "method": {"name": "r²SCAN", "program": "dft", "known_error": "On oxides and halides in our tests, it missed measured formation enthalpies by 0.07 eV per atom and volumes by 1% on average. Its competing phases and elements may have used any of our builds. Put on one zero, their energies agreed within 0.13 meV per atom in nine of ten, but about one magnetic run in fifty ended in another state."}, "notes": ["A learned potential took the relaxation's first steps, and DFT finished it. No distortion of lower symmetry was looked for, except any that an order of spins or orbitals brings, so the crystal may be unstable against one.", "The hull is built from a list of measured and predicted phases of these elements, in the same method. Most of those were relaxed by a learned potential and then loosely by DFT, which in a few left the potential's cell as it was.", "In our tests the cohesive energies of 22 transition metals missed by 0.4 eV per atom on average, and a compound carries its elements' errors in proportion.", "The states at the Fermi level are averaged over about 0.1 eV.", "A label such as F1 counts that element's sites, in the structure's order.", "The formation energy is relative to bcc Cs, bcc Nb and F₂ molecules.", "Our list of phases has no other structure of this formula, so none was compared.", "r²SCAN can give a metal moments that are too large, or that the real one lacks, and can choose the wrong order."], "caution": "Some of these results are doubtful; see the notes after them.", "values": {"formation_energy_eV_per_atom": -2.916, "energy_above_hull_meV_per_atom": 100, "cohesive_energy_eV_per_atom": 4.02, "band_gap_eV": 0.0, "states_at_fermi_level_per_eV_per_atom": 0.43, "unenhanced_sommerfeld_coefficient_mJ_per_K2_per_mol_of_atoms": 1.01, "density_g_per_cm3": 3.4, "volume_Å3_per_atom": 28.71, "magnetic_order": "ferromagnetic", "kind_of_order_is_decided_in_this_method": false, "net_moment_μB_per_formula_unit": 1.0, "dimensions_of_bonding": 3, "is_polar": false, "nearest_neighbours_Å": {"Nb–F": 1.91, "Cs–F": 2.78}, "neighbours": {"Cs": "6 F (4 at 2.78 to 2.91 and 2 at 3.28 to 3.64 Å) [1 more F at 4.01 Å]", "Nb": "6 F at 1.91 Å [NbF₆ octahedron]", "F1": "1 Nb at 1.91 Å and 2 Cs at 3.28 and 3.64 Å", "F2": "4 Cs at 2.78 to 2.91 Å"}, "lowest_mixture_of_other_formulas": [{"formula": "Cs3NbF8", "space_group": "P6_3mc", "share_of_atoms": 0.632, "formation_energy_eV_per_atom": -3.311, "structure_is_by_analogy": true}, {"formula": "CsF", "space_group": "Fm-3m", "share_of_atoms": 0.21, "formation_energy_eV_per_atom": -2.856, "structure_is_from": "the Materials Project"}, {"formula": "CsF2", "space_group": "I4/mmm", "share_of_atoms": 0.158, "formation_energy_eV_per_atom": -2.049, "structure_is_from": "Alexandria"}], "energy_above_that_mixture_meV_per_atom": 100}, "structure": {"cell": {"a": 12.73, "c": 11.662}, "sites": [["Cs", "18f", 0.0255, 0.2336, 0.6462], ["Nb", "3a", 0, 0, 0], ["F", "18f", 0.0172, 0.1305, 0.9062], ["F", "18f", 0.0187, 0.2252, 0.3967]], "relaxed_in": "r²SCAN", "before_relaxation": {"source": "a calculated one from the Alexandria database", "space_group": "R-3", "cell": {"a": 12.874, "c": 11.794}, "sites": [["Cs", "18f", 0.0242, 0.233, 0.6448], ["Nb", "3a", 0, 0, 0], ["F", "18f", 0.0123, 0.1293, 0.9052], ["F", "18f", 0.0168, 0.2248, 0.3955]]}}, "notes_on_the_results": {"notes": ["The relaxed crystal is itself among the listed phases, one from Alexandria.", "The magnetic order is undecided, since the lowest states are too close to rank with confidence.", "Any gap is under 0.05 eV. Its Fermi level lies about 0.1 eV below a gap of about 3.2 eV, with 1 hole between them for every 19 atoms. The crystal's carriers and moments are those of holes in its anions' p bands. A functional without exact exchange spreads such holes too far, and so can a hybrid on the same symmetric structure. A real crystal would probably trap them, on single anions or in bonds between two, and not be a magnetic metal."]}, "run_times": {"relaxation_and_ground_state": ["The learned potential PET-MAD, first guess at the structure, which DFT may not use (19 atoms): 19 s on 4 vCPUs (AMD EPYC).", "r²SCAN single point, 2 runs (19 atoms): 15 s (54 k-points, light settings) and 26 s (3×3×3 k-mesh, spin-polarised) on 4 vCPUs (Intel Xeon).", "r²SCAN single point, 12 runs (spin-polarised): from 9 s to 56 s (both of those: 19 atoms, 54 k-points, light settings) on 16 vCPUs, summing to 5.5 min.", "r²SCAN relaxation (19 atoms, 100 k-points, spin-polarised, 5 steps): 19 s on 16 vCPUs (AMD EPYC).", "r²SCAN single point with band energies, 2 runs (19 atoms, 160 k-points, spin-polarised): 30 s (bands at 11 k-points) and 50 s (bands at 79 k-points) on 16 vCPUs (Intel Xeon).", "Together these used 2.0 vCPU-hours."]}}